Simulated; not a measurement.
{"formula": "C34H44", "space_group": "P-1", "property": "band gap under pressure", "method": {"name": "r²SCAN+rVV10, from cells of slightly less and more volume with the shape and atoms relaxed, at 0 K", "program": "dft", "known_error": "In our tests of r²SCAN on nine mostly stiff crystals without moments, the gap's dE/d ln V was on average 1.0 eV from the measured one and its dE/dP 7 meV per GPa, though a soft crystal's error per GPa can be many times that."}, "notes": ["Its molecules, chains or layers are only weakly bound to one another, so the modulus, and any slope per GPa, is rough."], "caution": "The crystal's structure or ground state is in some doubt; see the notes after the results.", "values": {"gap_slope_with_pressure_meV_per_GPa": -100, "gap_slope_with_log_volume_eV": 1.09, "least_direct_gap_slope_with_log_volume_eV": 1.09, "hydrostatic_bulk_modulus_GPa": 10.9}, "structure": {"cell": {"a": 5.26, "b": 8.427, "c": 14.897, "alpha": 101.89, "beta": 98.93, "gamma": 97.43}, "sites": [["C", "2i", 0.013, 0.4945, 0.3681], ["C", "2i", 0.0164, 0.0244, 0.6744], ["C", "2i", 0.0805, 0.0118, 0.1777], ["C", "2i", 0.0817, 0.0643, 0.7749], ["C", "2i", 0.1151, 0.058, 0.5236], ["C", "2i", 0.1838, 0.5654, 0.3075], ["C", "2i", 0.1729, 0.0958, 0.6215], ["C", "2i", 0.2152, 0.0932, 0.3731], ["C", "2i", 0.2212, 0.6288, 0.6901], ["C", "2i", 0.2274, 0.6566, 0.9345], ["C", "2i", 0.2738, 0.1299, 0.4702], ["C", "2i", 0.3072, 0.128, 0.2244], ["C", "2i", 0.3231, 0.1871, 0.8223], ["C", "2i", 0.3325, 0.6733, 0.0376], ["C", "2i", 0.3777, 0.1706, 0.3196], ["C", "2i", 0.3865, 0.7043, 0.6297], ["C", "2i", 0.4128, 0.2052, 0.9265], ["H", "2i", 0.037, 0.9844, 0.102], ["H", "2i", 0.0474, 0.5673, 0.9094], ["H", "2i", 0.0534, 0.4059, 0.5862], ["H", "2i", 0.0822, 0.6408, 0.2672], ["H", "2i", 0.1274, 0.4335, 0.4145], ["H", "2i", 0.1524, 0.7255, 0.7367], ["H", "2i", 0.1877, 0.7126, 0.0792], ["H", "2i", 0.1865, 0.7741, 0.9204], ["H", "2i", 0.24, 0.4668, 0.2584], ["H", "2i", 0.264, 0.2464, 0.9658], ["H", "2i", 0.2615, 0.7609, 0.5837], ["H", "2i", 0.3621, 0.6428, 0.3497], ["H", "2i", 0.2962, 0.3084, 0.8096], ["H", "2i", 0.3472, 0.1831, 0.656], ["H", "2i", 0.3393, 0.5669, 0.7348], ["H", "2i", 0.3637, 0.553, 0.0501], ["H", "2i", 0.3693, 0.6162, 0.8921], ["H", "2i", 0.4263, 0.1836, 0.1821], ["H", "2i", 0.4478, 0.2163, 0.5068], ["H", "2i", 0.4418, 0.085, 0.9403], ["H", "2i", 0.4501, 0.6051, 0.5825], ["H", "2i", 0.4849, 0.1543, 0.7879]], "relaxed_in": "r²SCAN+rVV10", "starting_structure": "a measured one from the Crystallography Open Database"}, "ground_state": {"method": "r²SCAN+rVV10", "program": "dft", "energy_above_hull_meV_per_atom": 78, "band_gap_eV": 1.57, "magnetic_order": "none"}, "notes_on_the_results": {"notes": ["With 2% less and more volume (steps of 0.02 in ln V), and the shape and atoms relaxed, the pressure changes by +0.24 and −0.20 GPa, which is a bulk modulus of 10.9 GPa. Each 1% of volume changes a by 0.35%, b by 0.41% and c by 0.32%, and the angles too.", "The r²SCAN+rVV10 gap changes by −23 meV when squeezed and by +21 meV when stretched, so dE/d ln V is 1.09 eV and dE/dP is −100.1 meV per GPa.", "The gap stays direct, so the least direct gap has nearly the same slope.", "The remaining notes are on the crystal's structure and ground state.", "Its volume ends 7% smaller than in the measured structure from which it began. The calculation leaves out thermal and zero-point expansion.", "In our tests on crystals of molecules, so narrow a gap in r²SCAN+rVV10 was typically 25 to 40% narrower than HSE06's, which may itself be too narrow."]}, "run_times": {"this_property": ["r²SCAN+rVV10 relaxation in a fixed cell, 11 runs (78 atoms, 80 k-points): from 33 s (1 step) to 3.2 min (10 steps) on 16 vCPUs, summing to 18 min.", "r²SCAN+rVV10 single point with band energies, 3 runs (78 atoms, 20 k-points): from 13 s to 24 s (both of those: bands at 52 k-points) on 16 vCPUs, summing to 61 s.", "Together these used 5.2 vCPU-hours."]}}